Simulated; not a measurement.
{"step": "Si–H + H₂O → Si–OH + H₂", "site": "a dangling bond on Si, backed by three Si", "place": "0.6 Å into the Si from interface 1, the upper (001) face of Si under HfO₂", "stack": "HfO₂ on Si(001)", "series": ["a molecule that takes the H off one passivated site (at H111, a dangling bond on Si, backed by three Si) in a stack of HfO₂ on Si(001), by the molecule", "water at one passivated site (at H111, a dangling bond on Si, backed by three Si) in a stack of HfO₂ on Si(001), by the passivant", "the step X–H + H₂O → X–OH + H₂ (X is the site's own atom), at the dangling bonds in a stack of HfO₂ on Si(001)"], "model": "The clean cell has 237 atoms and is 10.9 × 10.9 Å in the plane. It repeats 17 Å of Si and 14 Å of amorphous HfO₂, with no vacuum. The cell is a periodic stack of 17 Å of Si(001), at its own r²SCAN lattice in the plane, and 14 Å of amorphous HfO₂, of about 10.0 g/cm³. The channel's two faces have 24 Si–O and 4 Si–H bonds, and 2 Si–Si between their own atoms. The film has just enough oxygen to close every shell. The learned potentials NEP89 and PET-MAD melted the film and cooled it over about 160 ps, with restraints that kept the faces' chosen bonds, the layers and a small dipole, and kept it from crystallising. It was chosen from several such quenches for a clean gap and a weak field in the channel, in r²SCAN. r²SCAN made and undid 24 defects in it, to let it settle, and relaxed its atoms and its period. A real interface has many local structures, and this is only one model.", "method": "Plane-wave PAW DFT in our DFT code, with waves that fade out about a cutoff of 510 eV and end at 561, the one k-point (¼, ¼, ¼) and 0.01 eV of Gaussian smearing. A model of springs sketched routes for this step, with its possible partners and the sides from which they meet. A learned potential followed those, and proposed 4 routes. The meta-GGA r²SCAN took a single point at each one's top, and relaxed the ends of each, with all atoms free in a fixed lattice. It ran a climbing-image nudged elastic band of five inner images on 2 of them, and the one with about the lowest top is given, with a preference for the named bonds and for low ends. The screened hybrid HSE06 then relaxed that route's ends and band again. The values in the double range-separated hybrid HISS are single points on HSE06's structures. The values in r²SCAN+rVV10 and the GGA RPBE are single points on r²SCAN's structures. The periodic images of each stage's fitted dipole are removed by this study's own model of layered dielectrics. Every functional's start, top and end were solved with a search for lower electronic states. This is one step at one site of one model, and another mechanism can be lower. The energies have no vibrations, tunnelling or temperature.", "known_errors": "Against 10 measured activation energies of H₂'s reaction with dangling bonds and of the H's loss, with zero-point terms, HSE06 was 0.35 eV off on average (16% of their size). That missed our marks, but beat predicting no change between like cases. The others' mean misses were: HISS 0.36 eV (17%), r²SCAN 0.39 eV (18%). At the Si and Ge of a channel, its barriers counted from H₂ in the gas were on average 0.33 eV too low (21%), and its energies to free an H atom 0.48 eV too high (18%). Some of the measured barriers count from H₂ dissolved in the oxide, which could move that first error by 0.1 eV (6%) either way. Those are all in Si, SiGe, SiC or SiO₂, and no other material's, passivant's or step's energy was checked. In 162 cases drawn at random, a wider search from another seed found a top over 0.1 eV lower in r²SCAN for 11, by up to 1.05 eV (65% of its barrier). In 124 cases, VASP's r²SCAN barrier on the same structures differed by 0.01 eV on average (0.9%).", "notes": ["In HSE06 the program warned that an end may lie above its minimum, which would make the barrier from it too low."], "conventions": "The reaction energy is the end's less the start's. Each is this route's own local minimum, with the reactants or the products side by side, and their lowest form can lie well under it. Atoms keep their numbers in the clean stack, but for added ones and the site's own H, which follow those, and z runs across the layers. Each near atom is given in one periodic image, so a bond may cross the cell's edge. An IAO charge is an atom's charge in our DFT code's intrinsic atomic orbitals.", "bonds_in_HSE06": {"broken": ["Si100–H238", "Hf182–O239", "O239–H241"], "formed": ["Si100–O239", "Hf224–O239", "H238–H241"]}, "barrier_eV": {"HSE06": 1.91, "HISS": 2.08, "r²SCAN": 1.76, "r²SCAN+rVV10": 1.72, "RPBE": 1.59}, "reverse_barrier_eV": {"HSE06": 1.68, "HISS": 1.84, "r²SCAN": 1.59, "r²SCAN+rVV10": 1.55, "RPBE": 1.52}, "reaction_energy_eV": {"HSE06": 0.23, "HISS": 0.25, "r²SCAN": 0.16, "r²SCAN+rVV10": 0.17, "RPBE": 0.07}, "eV over the neutral passivated site alone and H₂O in the gas": {"start": {"HSE06": 0.07, "HISS": -0.04, "r²SCAN": -0.18, "r²SCAN+rVV10": -0.43, "RPBE": 0.75}, "top": {"HSE06": 1.98, "HISS": 2.05, "r²SCAN": 1.57, "r²SCAN+rVV10": 1.29, "RPBE": 2.34}, "end": {"HSE06": 0.3, "HISS": 0.21, "r²SCAN": -0.02, "r²SCAN+rVV10": -0.26, "RPBE": 0.82}}, "agreement_of_the_functionals": {"spread_of_the_barrier": "0.49 eV, or 26% of HSE06's barrier", "all_give_the_reaction_energy_one_sign": true}, "paths": {"HSE06": {"distance_along_it_angstrom": [0.0, 1.71, 3.45, 5.25, 7.45, 8.37, 10.19], "uncorrected_energy_eV": [0.0, 1.91, 0.84, 0.62, 0.42, 0.32, 0.23], "lengths_angstrom": {"Si100–H238": [1.49, 1.72, 2.46, 2.52, 2.78, 2.67, 2.56], "Si100–O239": [3.03, 2.15, 1.69, 1.67, 1.66, 1.66, 1.68], "Hf182–O239": [2.23, 2.42, 2.97, 3.1, 3.79, 3.91, 4.02], "Hf224–O239": [4.06, 4.03, 4.01, 3.65, 2.85, 2.8, 2.46], "H238–H241": [1.54, 0.87, 0.75, 0.74, 0.74, 0.74, 0.75], "O239–H241": [0.97, 1.46, 2.46, 2.48, 2.95, 2.81, 2.76]}}, "r²SCAN": {"distance_along_it_angstrom": [0.0, 1.72, 3.5, 5.65, 8.07, 9.52, 11.25], "uncorrected_energy_eV": [0.0, 1.76, 0.73, 0.53, 0.29, 0.3, 0.16], "lengths_angstrom": {"Si100–H238": [1.49, 1.73, 2.38, 2.68, 2.75, 2.65, 2.56], "Si100–O239": [3.02, 2.18, 1.7, 1.67, 1.67, 1.66, 1.69], "Hf182–O239": [2.23, 2.37, 2.86, 3.11, 3.67, 3.91, 4.03], "Hf224–O239": [4.07, 4.03, 3.98, 3.54, 2.75, 2.71, 2.42], "H238–H241": [1.54, 0.87, 0.74, 0.74, 0.74, 0.74, 0.75], "O239–H241": [0.97, 1.49, 2.47, 2.55, 2.9, 2.72, 2.78]}}}, "hydrogen's_vibrations_in_r²SCAN": {"moving_atoms_with_all_others_held": ["H238", "H241"], "harmonic_modes_per_cm": {"start": [560, 713, 867, 1078, 2110, 3430], "top": ["694i", 352, 975, 1007, 1511, 2624], "end": [372, 450, 508, 550, 654, 4256]}, "zero_point_energy_to_add_eV": {"barrier": {"H": -0.142, "D": -0.1}, "reverse_barrier": {"H": -0.02, "D": -0.014}, "reaction_energy": {"H": -0.122, "D": -0.086}}}, "rates": {"about": "Estimates as (kT/h) exp(−barrier/kT), with any zero-point term above, and with no entropy or tunnelling. They are for atoms that already lie as at that end, so the supply of a reactant isn't in them. A barrier under 0.15 eV has none, nor has a path with no top between its ends, or an end that is held or that lies over a dip. The isotope ratio is from the harmonic partition functions of the modes above. An error of 0.1 eV is a factor of 18 at 125 °C, and of 6 at 400 °C.", "forward at 125 °C": {"log10_per_second": {"HSE06": -9.5, "HISS": -11.6, "r²SCAN": -7.6, "r²SCAN+rVV10": -7.1, "RPBE": -5.4}, "spread_in_decades": 6.2, "rate_over_that_with_D_for_every_moving_H": 3.5}, "forward at 400 °C": {"log10_per_second": {"HSE06": -0.1, "HISS": -1.4, "r²SCAN": 1.0, "r²SCAN+rVV10": 1.3, "RPBE": 2.3}, "spread_in_decades": 3.7, "rate_over_that_with_D_for_every_moving_H": 2.2}, "reverse at 125 °C": {"log10_per_second": {"HSE06": -8.1, "HISS": -10.1, "r²SCAN": -7.0, "r²SCAN+rVV10": -6.4, "RPBE": -6.1}, "spread_in_decades": 4.0, "rate_over_that_with_D_for_every_moving_H": 1.8}, "reverse at 400 °C": {"log10_per_second": {"HSE06": 0.7, "HISS": -0.5, "r²SCAN": 1.4, "r²SCAN+rVV10": 1.7, "RPBE": 1.9}, "spread_in_decades": 2.4, "rate_over_that_with_D_for_every_moving_H": 1.8}}, "electrons_in_HSE06": {"gap of Si, eV": 1.13, "start": {"iao_charges": {"H238": -0.1, "O239": -0.68, "H240": 0.38, "H241": 0.37, "Si100": 0.05}}, "top": {"iao_charges": {"H238": -0.03, "O239": -0.8, "H240": 0.37, "H241": 0.21, "Si100": 0.35}}, "end": {"iao_charges": {"H238": -0.06, "O239": -0.8, "H240": 0.38, "H241": 0.06, "Si100": 0.49}}}, "ends_in_HSE06": {"start": [{"atom": "H238", "bonds_angstrom": {"Si100": 1.493}}, {"atom": "O239", "bonds_angstrom": {"H241": 0.968, "H240": 0.977, "Hf182": 2.228}, "bond_angles_degrees": [105.4, 109.2, 123.8]}, {"atom": "H240", "bonds_angstrom": {"O239": 0.977}}, {"atom": "H241", "bonds_angstrom": {"O239": 0.968}}, {"atom": "Si100", "bonds_angstrom": {"H238": 1.493, "Si91": 2.316, "Si92": 2.36, "Si99": 2.437}, "bond_angles_degrees": [100.7, 107.1, 109.0, 110.9, 112.8, 116.2]}], "end": [{"atom": "H238", "bonds_angstrom": {"H241": 0.749}}, {"atom": "O239", "bonds_angstrom": {"H240": 0.974, "Si100": 1.685, "Hf224": 2.463}, "bond_angles_degrees": [84.9, 114.7, 160.3]}, {"atom": "H240", "bonds_angstrom": {"O239": 0.974}}, {"atom": "H241", "bonds_angstrom": {"H238": 0.749}}, {"atom": "Si100", "bonds_angstrom": {"O239": 1.685, "Si91": 2.337, "Si92": 2.354, "Si99": 2.476}, "bond_angles_degrees": [96.3, 104.5, 106.8, 113.7, 115.9, 119.8]}]}, "near_atoms_in_HSE06_angstrom": {"start": {"H241": [0.8, -0.64, 0.04], "H238": [0.42, 0.64, -0.74], "O239": [0.77, -1.5, 0.48], "Si100": [0.21, 0.01, -2.08], "H240": [-0.09, -1.92, 0.29], "O192": [2.24, 0.3, 1.01], "O164": [-0.06, 2.59, 0.98], "O210": [-0.23, -0.06, 3.04], "Hf182": [1.55, -1.15, 2.53], "O110": [-1.67, -2.24, -0.32], "Si99": [-1.43, -1.78, -1.88], "O157": [-2.49, 1.04, 1.73], "Hf224": [1.96, 2.33, 1.15], "Si91": [-0.68, 1.8, -3.26], "Hf168": [-0.87, 1.87, 2.92], "Si92": [2.17, -0.94, -2.97], "O144": [0.71, -3.32, 2.05], "O112": [3.26, 2.27, -0.61], "O149": [-1.4, -2.43, 2.98], "Hf146": [-2.53, -2.86, 1.42], "O106": [-3.46, 1.83, -1.39], "Si97": [-2.32, 2.95, -2.03], "O108": [-2.02, 3.62, -0.56], "Hf236": [-3.37, 2.53, 0.74], "O114": [3.99, -1.91, -0.05], "Si103": [3.38, -2.46, -1.47], "O105": [2.3, -3.68, -1.05], "O195": [-4.04, -1.57, 1.27], "Si96": [-3.19, -0.89, -3.17], "O214": [3.05, -2.66, 2.48], "Hf141": [-0.72, 4.58, 0.91], "Si83": [-1.99, 0.48, -4.66], "Si104": [-4.54, 0.7, -2.15], "Si84": [0.89, -2.25, -4.49], "O173": [-4.87, 1.28, 0.85], "O109": [0.62, -5.37, -0.28]}, "top, those over 0.1 Å from the start": {"H241": [0.0, 0.0, 0.0], "H238": [-0.23, 0.73, -0.43], "O239": [0.66, -1.3, 0.12], "Si100": [0.23, -0.3, -1.73], "H240": [0.05, -2.05, 0.17], "Hf182": [1.5, -1.09, 2.38], "O110": [-1.86, -2.42, -0.39], "Si99": [-1.52, -1.93, -1.89], "Si91": [-0.55, 1.64, -3.02], "Si92": [2.21, -1.0, -2.87], "O144": [0.68, -3.2, 1.93], "Si83": [-1.9, 0.45, -4.56]}, "end, those over 0.1 Å from the start": {"H241": [-1.92, 0.27, 0.03], "H238": [-1.88, 0.34, -0.72], "O239": [0.65, 1.03, -0.66], "Si100": [0.31, 0.07, -2.01], "H240": [-0.13, 1.5, -0.29], "O192": [2.25, 0.11, 1.07], "O164": [-0.12, 2.63, 1.05], "Si99": [-1.33, -1.77, -1.82], "Hf224": [1.92, 2.21, 1.09], "O144": [0.75, -3.15, 1.95], "O112": [3.33, 2.21, -0.59], "O106": [-3.55, 1.89, -1.41]}}, "other_routes_in_r²SCAN": ["Its top lies 0.73 eV under the given one's, and in it O164–H241 also breaks, O239–H241 doesn't change as named and Si100–O239 doesn't change as named."], "run_times": ["r²SCAN relaxation in our DFT code (237 atoms): 120 s on 16 vCPUs (AMD EPYC).", "r²SCAN single point with a search for lower states in our DFT code, 4 runs (237 to 240 atoms): 243 to 459 s each on 16 vCPUs (AMD EPYC, Intel Xeon, Intel Xeon 6975P-C).", "sketches of the reaction's routes from a model of springs: 4 s on 2 vCPUs (AMD EPYC).", "searches for saddles and their ends with a learned potential, and not DFT (240 atoms): 80 s on one shared H100.", "r²SCAN single point in our DFT code, 4 runs (240 atoms): 47 to 223 s each on 16 vCPUs (AMD EPYC, Intel Xeon).", "r²SCAN relaxation of a reaction's end in our DFT code, 8 runs (240 atoms): 179 to 415 s each on 16 vCPUs (AMD EPYC, AMD EPYC 9755, Intel Xeon).", "r²SCAN elastic band in our DFT code, 2 runs (240 atoms): 1,572 to 2,621 s each on 16 vCPUs (AMD EPYC, Intel Xeon).", "HSE06 relaxation in our DFT code (237 atoms): 712 s on 16 vCPUs (AMD EPYC).", "HSE06 single point with a search for lower states in our DFT code, 4 runs (237 to 240 atoms): 1,194 to 4,583 s each on 32 vCPUs (AMD EPYC, Intel Xeon).", "HSE06 relaxation of a reaction's end in our DFT code, 2 runs (240 atoms): 580 to 1,308 s each on 16 vCPUs (AMD EPYC, AMD EPYC 9755).", "HSE06 elastic band in our DFT code (240 atoms): 8,970 s on 32 vCPUs (AMD EPYC 9755).", "HISS single point with a search for lower states in our DFT code, 4 runs (237 to 240 atoms): 1,365 to 3,686 s each on 32 vCPUs (AMD EPYC, Intel Xeon).", "RPBE single point with a search for lower states in our DFT code, 4 runs (237 to 240 atoms): 143 to 246 s each on 16 vCPUs (AMD EPYC, Intel Xeon).", "r²SCAN+rVV10 single point with a search for lower states in our DFT code, 4 runs (237 to 240 atoms): 195 to 386 s each on 16 vCPUs (AMD EPYC, Intel Xeon).", "r²SCAN displacements of hydrogen in our DFT code, 3 runs (240 atoms): 464 to 913 s each on 16 vCPUs (Intel Xeon, Intel Xeon Platinum 8488C)."]}